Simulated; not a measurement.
{"formula": "Sn2BrCl3", "space_group": "C2/m", "property": "orbital make-up of the electronic states", "method": {"name": "r²SCAN+rVV10, with Löwdin's projections of the states", "program": "our DFT code", "known_error": "In our tests on 61 crystals, our DFT code and VASP agreed within 0.05 eV on a centre and 1 point on a share nine times in ten, but another choice of orbitals often changes a share by 10 to 60% of itself, and typically moves a centre by 0.1 eV, or by 0.3 for an early metal's d and 0.7 for a metal's p."}, "notes": ["Our DFT code projects the states on free atoms' orbitals, made orthogonal by Löwdin's method, and our own script averages over energy, so counts and shares are approximate.", "A shell's centre is the mean energy of the middle 80% of its filled states, over all its element's atoms, and its marks are the means around their 10% and 90% points. Its count includes its share of the bonds, so a formally empty shell has one too.", "Energies are from the valence-band top, and states are counted down to −17 eV. A shell may have gaps between its marks, so its centre is a mean and needn't be a level. Weight in a distant band can pull a mark far out, and the centre too.", "The shares of the highest filled and the lowest empty state are means over any states that are degenerate with them. Those within 0.3 eV can differ, since a flatter band nearby can outweigh that state.", "The rest of the states lies in shells that aren't named, such as most elements' outer s, or in no orbital, as between the atoms.", "These states are calculated without spin–orbit coupling, which would split Br 4p and Sn 5p.", "The remaining notes are on the crystal's structure and ground state.", "The gap of a halide in r²SCAN+rVV10 is typically 25 to 35% too narrow, by our tests."], "caution": "The crystal's structure or ground state is in some doubt; see the notes after the results.", "structure": {"cell": {"a": 16.905, "b": 4.154, "c": 11.73, "beta": 114.01}, "sites": [["Sn", "4i", 0.1288, 0, 0.406], ["Sn", "4i", 0.3722, 0, 0.092], ["Br", "4i", 0.094, 0, 0.7254], ["Cl", "4i", 0.219, 0, 0.0917], ["Cl", "4i", 0.2813, 0, 0.4067], ["Cl", "4i", 0.4042, 0, 0.7605]], "relaxed_in": "r²SCAN+rVV10", "starting_structure": "a calculated one from the Alexandria database"}, "values": {"filled_shells": {"Sn 5s": {"electrons_per_atom": 1.9, "centre_eV": -4.44, "lower_mark_eV": -7.4, "upper_mark_eV": -0.2}, "Sn 5p": {"electrons_per_atom": 1.4, "centre_eV": null, "lower_mark_eV": null, "upper_mark_eV": -1.0}, "Br 4p": {"electrons_per_atom": 5.3, "centre_eV": -1.87, "lower_mark_eV": -3.9, "upper_mark_eV": -0.4}, "Cl 3p": {"electrons_per_atom": 5.4, "centre_eV": -2.44, "lower_mark_eV": -4.6, "upper_mark_eV": -0.9}}, "shares_within_0.3_eV_of_the_valence_band_top_percent": {"Cl 3p": 39, "Sn 5s": 29, "Br 4p": 22, "Sn 5p": 8, "the rest": 1}, "shares_within_0.3_eV_of_the_conduction_band_bottom_percent": {"Sn 5p": 74, "Cl 3p": 5, "Sn 5s": 3, "Br 4p": 2, "the rest": 16}, "shares_of_the_highest_filled_state_percent": {"Cl 3p": 41, "Sn 5s": 31, "Br 4p": 24, "Sn 5p": 3, "the rest": 1}, "shares_of_the_lowest_empty_state_percent": {"Sn 5p": 76, "Cl 3p": 4, "Sn 5s": 2, "Br 4p": 1, "the rest": 17}}, "ground_state": {"method": "r²SCAN+rVV10", "program": "our DFT code", "energy_above_hull_meV_per_atom": 56, "magnetic_order": "none"}, "notes_on_the_results": {"notes": ["Part of Sn 5p lies far down, among the s bands, which pull its lower mark down to −14.7 eV, and can pull its centre too, which comes out at −4.32 eV, so neither is given as a value.", "The remaining notes are on the crystal's structure and ground state.", "The crystal's relaxation moved far from the starting structure."]}, "run_times": {"this_property": ["Our DFT code, r²SCAN+rVV10 single point with density of states (12 atoms, 7×7×7 k-mesh, 14×14×14 k-mesh for the density of states): 2.5 min on 16 vCPUs (Intel Xeon)."]}}